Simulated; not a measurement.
{"molecule": "ICl2", "what": "The cross section and rate for the ionisation of iodine dichloride by electrons, with its polarisability, in the gas", "formula": "Cl2I", "about": "Each species is calculated as one molecule in vacuum, in its lowest form found. Molecules are chosen to fill series, and some have never been made.", "series": ["The ions of MCl2, in the gas", "The ions of IClₙ, in the gas"], "method": {"structure": "The lowest form found of the neutral, a doublet, from starts that the learned potential OrbMol-v2 proposed. It was relaxed in ωB97X-D3(BJ), in PySCF.", "cross_section": "The binary-encounter-Bethe (BEB) model of Kim and Rudd (Phys. Rev. A 50, 3954), a formula with no fitted constant, on the binding and kinetic energies of Hartree–Fock orbitals from PySCF 2.15.1. Those are in def2-TZVP. The level with the largest share (76%) of the orbital that ωB97X-D3(BJ)'s ion lacks is moved to ωB97M-V's vertical ionisation energy, as is any that lies above that, and the others keep Hartree–Fock's energies, which are often too deep. The rates depend strongly on those levels, so they're rougher than the peak. It's the total over all the ions that a collision gives, but leaves out excitation followed by autoionisation. Orbitals of like energies are listed together. Atoms beyond Ne have that basis uncontracted, and SBKJC core potentials, after Huo and Kim (Chem. Phys. Lett. 319, 576). Ionisation from those cores is left out.", "on_G₀W₀'s_levels": "The same sum, on ωB97X-D3(BJ)'s orbitals in that basis, with their binding energies from PySCF's G₀W₀ (density-fitted, by analytic continuation), and with no level moved. Each estimates a band of the photoelectron spectrum, without spin–orbit coupling, though beyond about 20 eV a real band often breaks up into satellites. Levels that DFT puts deeper than 40 eV only keep DFT's energies, and are marked so. A level's make-up is Löwdin's, in the free atoms' orbitals. Each spin has levels of its own, which only roughly stand for the ion's multiplets.", "dipole_and_polarisability": "ωB97M-V without its VV10 term, in PySCF, with all electrons in x2c-TZVPPall and diffuse functions. The polarisability is the electronic part alone, from the dipole in small static fields."}, "checks_against_measurements": ["On 13 measured peak cross sections of main-group molecules (etchants, CO2 and halides of Si, Ga, Ge and Sn), BEB on Hartree–Fock's levels is off by a mean of 1.54 Å² (20.6%), and it misses the limits that were set beforehand (20% in values, 50% in their differences, and 85% of those with the right sign). Its mean signed error is -9.8%, and its largest is 3.71 Å². Its differences between related molecules are 38% off, and 10 of the 11 that are clearly not zero have the right sign. On those 13, BEB on G₀W₀'s levels is off by 22.7%, and misses the limits too. On 7 more (alcohols, oxides of nitrogen and C2H2), which are too few to judge, the two are off by 12.5% and 20.6%, or 16.1% and 19.5% with a rough value for SiMe4.", "The rates, and the cross sections away from the peak, aren't checked.", "On 240 measured photoelectron bands up to 20 eV, of 50 small closed-shell molecules with no metal (matched in order), G₀W₀ is off by a mean of 0.24 eV (1.6%) and at most 1.0 eV, which passes the limit of 3% that was set beforehand. On 58 measured first bands of closed shells, many with heavy atoms, G₀W₀ is off by a mean of 0.15 eV (1.3%) and at most 0.5 eV, which passes the limit of 3% that was set beforehand. Radicals' aren't checked.", "On 16 measured polarisabilities (of hydrides, halides, three metallocenes and OsO4), ωB97M-V is off by a mean of 0.31 Å³ (3.6%), which passes the limit of 6% that was set beforehand, as do its trends. It had no case like this one, so this counts as unchecked."], "doubts": ["Some of these results are doubtful; see the notes after them."], "vertical_ionisation_energy_eV": {"ωB97M-V": 10.14, "PBE0-D3(BJ)": 10.02, "r²SCAN-D4": 9.87, "B2GP-PLYP-D3(BJ)": 10.04, "CCSD(T)": 9.93}, "Hartree–Fock_orbitals_[binding_eV,kinetic_eV,electrons]": [[10.7, 19.8, 1], [11.1, 20.2, 1], [11.2, 22.6, 1, "moved to the ionisation energy"], [11.7, 21.0, 1], [12.4, 23.1, 2], [13.2, 22.8, 2], [13.4, 19.4, 1], [13.5, 22.9, 1], [14.2, 17.8, 2], [15.0, 17.5, 1], [15.6, 18.9, 1], [16.6, 20.1, 1], [24.3, 14.1, 1], [25.5, 14.1, 1], [29.2, 14.0, 1], [30.0, 12.1, 1], [30.3, 14.4, 1], [31.0, 12.5, 1]], "BEB_cross_section_Å²": {"12 eV": 0.316, "15 eV": 1.67, "20 eV": 4.53, "30 eV": 8.02, "50 eV": 10.6, "70 eV": 10.9, "100 eV": 10.3, "200 eV": 7.83, "500 eV": 4.41, "1000 eV": 2.63}, "its_peak": {"eV": 66, "Å²": 10.9}, "BEB_rate_coefficient_for_Maxwellian_electrons_m³_per_s": {"kT = 2 eV": {"value": 2.4e-16, "with_the_methods'_highest_and_lowest_ionisation_energies": [2.4e-16, 2.6e-16]}, "kT = 3 eV": {"value": 2.2e-15, "with_the_methods'_highest_and_lowest_ionisation_energies": [2.2e-15, 2.3e-15]}, "kT = 5 eV": {"value": 1.5e-14, "with_the_methods'_highest_and_lowest_ionisation_energies": [1.5e-14, 1.6e-14]}, "kT = 10 eV": {"value": 8e-14, "with_the_methods'_highest_and_lowest_ionisation_energies": [8e-14, 8.1e-14]}}, "on_G₀W₀'s_levels": {"G₀W₀_levels_[binding_eV,kinetic_eV,electrons,make-up]": [[10.3, 21.0, 1, "52% I 5p, 47% Cl 3p"], [10.3, 23.6, 1, "55% Cl 3p, 41% I 5p"], [10.5, 21.3, 1, "51% I 5p, 49% Cl 3p"], [11.6, 23.5, 3, "90% Cl 3p"], [12.1, 22.9, 2, "99% Cl 3p"], [12.3, 23.0, 1, "99% Cl 3p"], [12.7, 17.6, 1, "59% Cl 3p, 40% I 5p"], [13.1, 16.8, 2, "52% Cl 3p, 48% I 5p"], [13.7, 16.8, 1, "54% I 5p, 44% Cl 3p"], [14.8, 19.1, 1, "59% Cl 3p, 32% I 5p"], [15.2, 19.7, 1, "64% Cl 3p, 28% I 5p"], [21.7, 14.9, 1, "57% I 5s, 35% Cl 3s"], [22.3, 15.1, 1, "56% I 5s, 37% Cl 3s"], [25.1, 14.3, 2, "88% Cl 3s"], [26.0, 11.7, 2, "62% Cl 3s, 34% I 5s"]], "BEB_cross_section_Å²": {"12 eV": 0.426, "15 eV": 2.32, "20 eV": 5.51, "30 eV": 9.4, "50 eV": 12.1, "70 eV": 12.3, "100 eV": 11.5, "200 eV": 8.62, "500 eV": 4.82, "1000 eV": 2.86}, "its_peak": {"eV": 63, "Å²": 12.3}, "BEB_rate_coefficient_for_Maxwellian_electrons_m³_per_s": {"kT = 2 eV": 3.3e-16, "kT = 3 eV": 2.9e-15, "kT = 5 eV": 1.9e-14, "kT = 10 eV": 9.5e-14}, "agreement": "Its first level, at 10.28 eV, is within 1% of ωB97M-V's vertical ionisation energy without its spin–orbit shift. Its peak is 13% above that on Hartree–Fock's levels, and its rate at kT = 3 eV is 29% above theirs."}, "in_ωB97M-V": {"dipole_moment_D": 1.02, "mean_polarisability_Å³": 11.6}, "atoms_in_ωB97X-D3(BJ)_Å": "I 0.000 0.000 0.000; Cl -1.543 0.748 1.687; Cl 1.460 -1.731 -0.810", "notes_on_the_results": {"doubts": ["In ωB97M-V, ICl2⁺ at the neutral's structure is a mixture of spins (⟨S²⟩ is 0.45, against 0.00 for a pure singlet), and no energy is corrected for that."]}, "run_times": ["ωB97X-D3(BJ) relaxations of a neutral species, with its vibrations, and its single points in four functionals and with spin–orbit coupling, and its ions at that structure, its Hartree–Fock orbitals and its dipole in small fields, in PySCF (3 atoms): 335 s on 4 vCPUs (AMD EPYC).", "ωB97X-D3(BJ) single points of a neutral and its cation, with the neutral's Hartree–Fock orbitals and G0W0 levels, in PySCF (3 atoms): 50 s on 4 vCPUs (AMD EPYC)."]}